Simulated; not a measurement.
{"formula": "Ti4Ni3Pd", "space_group": "R-3m", "property": "electric field gradients and quadrupole couplings", "method": {"name": "r²SCAN", "program": "our DFT code", "known_error": "In our tests on 74 crystals, none a known magnet or with a U, 83 quadrupole couplings lay typically 10% from the measured ones, but small ones can be far off, and in four salts with nearly degenerate d orbitals Fe's Mössbauer splittings were mostly 1.6 to 3 times too large."}, "notes": ["The gradients are for atoms at rest. Vzz is the tensor's principal value of largest size. A coupling is the size of eQVzz/h, for the isotope's tabulated quadrupole moment Q (Stone, IAEA, INDC(NDS)-0833, 2021). A site's number counts its element's sites in the structure's order.", "The gradient at Pd is what is left of large parts that cancel. In our repeats of gradients over 0.3 × 10²¹ V/m² that passed our other checks, our DFT code's and VASP's sizes differed by over a quarter at 3 of 36 sites of Pd and 12 of 55 of Pt.", "The gradients are those of the magnetic state, whose order, uneven filling of the orbitals or slight distortion can give a site a gradient or an asymmetry that the structure's symmetry forbids. Where it makes a site's atoms differ, the largest is given. An NQR line leaves out the hyperfine field of that order, which would split it.", "The remaining notes are on the crystal's structure and ground state.", "r²SCAN can give a metal moments that are too large, or that the real one lacks, and can choose the wrong order."], "caution": "Some of these results are doubtful; see the notes after them.", "values": {"sites": {"Ti1": {"Vzz_1e21_V_per_m2": 0.4, "asymmetry": 0.0, "Vzz_axis": "along c (towards a neighbouring Ni)", "isotope": "49Ti", "quadrupole_coupling_size_MHz": 2.37, "highest_NQR_line_MHz": 0.508}, "Ti2": {"Vzz_1e21_V_per_m2": 0.27, "asymmetry": 0.0, "Vzz_axis": "along c (along its bonds to Ni and Pd)", "isotope": "49Ti", "quadrupole_coupling_size_MHz": 1.61, "highest_NQR_line_MHz": 0.345}, "Ni1": {"Vzz_1e21_V_per_m2": 2.51, "asymmetry": 0.0, "isotope": "61Ni", "quadrupole_coupling_size_MHz": 9.85, "highest_NQR_line_MHz": 4.92}, "Ni2": {"Vzz_1e21_V_per_m2": 0.27, "asymmetry": 0.0, "isotope": "61Ni", "quadrupole_coupling_size_MHz": 1.06, "highest_NQR_line_MHz": 0.529}, "Pd": {"Vzz_1e21_V_per_m2": -1.97, "asymmetry": 0.0, "isotope": "105Pd", "quadrupole_coupling_size_MHz": 31.5, "highest_NQR_line_MHz": 9.45}}}, "structure": {"cell": {"a": 4.301, "c": 20.963}, "sites": [["Ti", "6c", 0, 0, 0.1173], ["Ti", "6c", 0, 0, 0.3675], ["Ni", "3a", 0, 0, 0], ["Ni", "6c", 0, 0, 0.2389], ["Pd", "3b", 0, 0, 0.5]], "relaxed_in": "r²SCAN", "starting_structure": "a calculated one from the Alexandria database"}, "ground_state": {"method": "r²SCAN", "program": "our DFT code", "energy_above_hull_meV_per_atom": 82, "magnetic_order": "ferromagnetic", "kind_of_order_is_decided_in_this_method": false}, "notes_on_the_results": {"notes": ["The gradient at Ni1 and Ni2 is less sure than the known error says. In our repeats of gradients over 0.3 × 10²¹ V/m² that passed our other checks, our DFT code's and VASP's sizes differed by over a quarter at 17 of 48 sites of Ni and 12 of 44 of Ir, against 4% of all others.", "At Ni1, Ni2 and Pd, a coarser mesh of k-points may change the gradient by up to a quarter, or by 0.04 × 10²¹ V/m² where it is small.", "The remaining notes are on the crystal's structure and ground state.", "The magnetic order is undecided, since the lowest states are too close to rank with confidence."]}, "run_times": {"this_property": ["Our DFT code, r²SCAN single point with electric field gradients, 2 runs (8 atoms, spin-polarised): 56 s (1,728 k-points) and 1.7 min (4,000 k-points) on 16 vCPUs (AMD EPYC)."]}}